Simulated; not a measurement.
{"formula": "Cs2UBr6Cl", "space_group": "R-3", "property": "magnetic ground state among collinear orders", "method": {"name": "r²SCAN+U (U = 1 eV on uranium)", "program": "dft", "known_error": "On oxides and halides of Ce and uranium we have tested it on only two measured magnets, which are too few to give its error."}, "notes": ["The moments are spins alone, and a site's is that within a sphere whose radius is about 0.4 of its atom's shortest bond.", "The values with spin–orbit coupling rest on a further run, with no atom moved and the spins started along c. All the others leave it out. A small change in an actinide's spin doesn't show that the coupling matters little.", "The moments on uranium are the spins alone, without the orbital moment, which opposes the spin and is usually as large or larger. The real moments on uranium, and their order, may be quite different, or they may vanish.", "In our tests on UO₂, CeO₂ and CeF₃, the gap in r²SCAN+U was about 1 to 3 eV too narrow (against the measured gaps in Chen and Kaltsoyannis, J. Phys. Chem. C 126, 11426, 2022; Lukens et al., Chemical Science, 2023; and Itoh et al., Journal of Luminescence, 2009)."], "caution": "Some of these results are doubtful; see the notes after them.", "values": {"magnetic_order": "ferromagnetic", "kind_of_order_is_decided_in_this_method": false, "net_moment_μB_per_formula_unit": 1.0, "magnetisation_T": 0.029, "site_moments_μB": {"U": 1.32, "Br": -0.06, "Cl": -0.07}, "with_spin_orbit": {"sizes_of_spin_moments_μB": {"U": 1.19}, "net_spin_moment_μB_per_formula_unit": 0.94}, "without_it_on_the_same_k_points": {"sizes_of_spin_moments_μB": {"U": 1.32}, "net_spin_moment_μB_per_formula_unit": 1.0}, "list_of_orders": [{"order": "parallel spins", "energy_meV_per_magnetic_atom": 0}, {"order": "spins opposed in 1/3 of the U–U pairs at 7.61 Å", "energy_meV_per_magnetic_atom": 0.2}, {"order": "spins opposed in all of the U–U pairs at 7.61 Å", "energy_meV_per_magnetic_atom": 0.7}, {"order": "spins opposed in 2/3 of the U–U pairs at 7.61 Å", "energy_meV_per_magnetic_atom": 0.8}]}, "structure": {"cell": {"a": 9.321, "c": 16.125}, "sites": [["Cs", "6c", 0, 0, 0.2996], ["U", "3a", 0, 0, 0], ["Br", "18f", 0.0329, 0.2524, 0.0962], ["Cl", "3b", 0, 0, 0.5]], "relaxed_in": "r²SCAN+U (U = 1 eV on uranium)", "starting_structure": "a calculated one from the Alexandria database"}, "ground_state": {"method": "r²SCAN+U", "program": "dft", "energy_above_hull_meV_per_atom": 98}, "notes_on_the_results": {"notes": ["By their coarse meshes of k-points, the list's energies can be several meV off.", "The magnetic order is undecided, since the lowest states are too close to rank with confidence. One of them has opposed spins and no net moment, and the values are for another. The spins lie 7.6 Å or more apart and hardly couple, so they would be paramagnetic at all but the lowest temperatures.", "This is the lowest state found from five collinear starts. The list's distances and energies, per U, are from rougher runs with fewer k-points, on the structure relaxed from parallel spins. With the full k-points, and relaxed only where that promised a gain, the best other state lies 0.2 meV per U higher. The gap depends on the order: in r²SCAN+U and on the same k-points, another state, with opposed spins and no net moment, has a gap that is 0.10 eV wider. The list leaves out the state without moments, which lies at +957.", "The electrons with a U may settle in several states, and this is the lowest that a search found in this cell."]}}